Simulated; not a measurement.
{"formula": "Bi2O2Te", "space_group": "I4/mmm", "property": "a calculation that gave no result", "of": {"calculation": "a search for hops corrected by DFT", "settings": {"ion": "O", "by": "interstitial", "directions": 1}}, "method": {"name": "a search for hops corrected by DFT, for the crystal as relaxed in r²SCAN", "program": "UPET 0.3.1, and the DFT code"}, "notes": ["The remaining notes are on the crystal's structure and ground state.", "Without spin–orbit coupling, the gap in r²SCAN of a compound of Pb, Bi or Po can be far wider than the real one, as it is in PbTe and Bi₂Te₃.", "With spin–orbit coupling a gap in r²SCAN is usually too narrow, so it needn't be nearer the real one than the gap without."], "structure": {"cell": {"a": 3.989, "c": 12.79}, "sites": [["Bi", "4e", 0, 0, 0.3458], ["O", "4d", 0, 0.5, 0.25], ["Te", "2a", 0, 0, 0]], "relaxed_in": "r²SCAN", "starting_structure": "a calculated one from the Materials Project"}, "ground_state": {"method": "r²SCAN", "program": "dft", "energy_above_hull_meV_per_atom": 0, "magnetic_order": "none"}, "notes_on_the_results": {"notes": ["No barrier is given for interstitial O, since DFT didn't settle the saddle in 10 steps from the learned potential's structure. The search ran in the learned potential PET-MAD, in a supercell of 45 atoms that repeats every 10.6 Å, with the crystal's lattice held. The interstitial is made by adding O²⁻, against a uniform background charge. The crystal's gap is too narrow to tell whether the interstitial keeps that charge, or passes some of it to the bands. As the potential relaxes it in this supercell, without DFT, the interstitial can rest in several forms. Form A is at (0.00, 0.12, 0.10), with 1 Te at 1.99 Å and 2 Bi at 2.42 Å. Form B, which is 0.04 eV higher, is at (0.20, 0.50, 0.45), with 1 Te at 2.05 Å and 2 Bi at 2.36 Å. Form C, which is 0.11 eV higher, is at (0.11, 0.33, 0.00), with 1 Te at 2.04 Å and 2 Bi at 2.48 Å. In r²SCAN, form A is the lowest, and form B is 0.46 eV higher and form C is 0.53 eV higher. Energies are counted from the interstitial's lowest form, and the potential's values, in the same supercell, are in brackets. Those, and the lengths of the hops, come from structures that the potential relaxed and DFT didn't. The interstitial's hops calculated in r²SCAN are one from form B to form B, of 2.04 Å in the bc plane, with its saddle at 0.50 eV (0.56); one from form B to form B, of 1.62 Å along a, at 0.50 eV (0.56); one from form A to form B, of 1.02 Å in the ac plane, at 0.60 eV (0.31). DFT's steps broke off before they had settled the saddle at 0.60 eV, so that energy is only the last step's, and is no result. The potential's own energies, on structures that it relaxed and DFT didn't, give 0.56 eV in this supercell. Taken as they stand, DFT's give a path in the ab plane at 0.60 eV. That figure comes from a run that broke down, so it is no result. As the potential relaxes it, form A has equivalent places 0.7 Å apart, which the search counts as one. No saddle was sought for the step between them, so if the path needs that step, the barrier may be higher. In the supercell the potential has 0.56 eV for the saddle that limits its own easiest path, and on the same structures, with no atom moved, a second potential, PET-OMat, has 0.47 eV."]}, "run_times": {"this_calculation": ["The learned potential PET-MAD, relaxations and nudged elastic bands for an interstitial's hops (46 atoms, at least 22 paths, minima and saddles relaxed again with 271 atoms): 24 min on 16 vCPUs (AMD EPYC).", "The learned potential PET-MAD, finite-difference Hessian to precondition DFT's steps, 6 runs (46 atoms): 27 to 38 s each on 4 vCPUs (Intel Xeon), summing to 3.4 min.", "r²SCAN single point, 35 runs (46 atoms, 4 k-points, charged cell): 24 to 77 s each on 4 vCPUs (AMD EPYC), summing to 29 min.", "Together these used 8.7 vCPU-hours."]}}